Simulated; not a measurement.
{"formula": "Bi2O2(SO4)", "space_group": "C2/c", "property": "point defect", "of": {"defect": "C on O's site", "site": ["O", "8f", 0.09, 0.3561, 0.7826]}, "method": {"name": "DD-RSH-CAM supercell at one k-point, with the atoms held where r²SCAN left them after a search in PBEsol, and corrected for its size", "program": "VASP 6.6.1, with our DFT code for the band gap and the permittivities, and pydefect 0.10.1 for the correction", "known_error": "Four deep acceptors' levels were 0.4 to 1.2 eV deeper than measured."}, "notes": ["In our tests on nine oxides of Zn, Cd or main-group metals, DD-RSH-CAM's gap was always wider than the measured one, by 0.7 eV on average. So this gap may be too wide, and levels may lie nearer one edge or both than is given.", "The remaining notes are on the crystal's structure and ground state.", "With spin–orbit coupling a gap in r²SCAN is usually too narrow, so it needn't be nearer the real one than the gap without."], "caution": "Some of these results are doubtful; see the notes after them.", "structure": {"cell": {"a": 14.227, "b": 4.229, "c": 8.191, "beta": 106.66}, "sites": [["Bi", "8f", 0.1678, -0.0115, 0.0833], ["S", "4e", 0, 0.4499, 0.25], ["O", "8f", 0.0084, 0.246, 0.4006], ["O", "8f", 0.09, 0.3561, 0.7826], ["O", "8f", 0.248, 0.4735, 0.622]], "relaxed_in": "r²SCAN", "starting_structure": "a calculated one from the Open Quantum Materials Database"}, "values": {"host_band_gap_eV": 4.8, "stable_charges": [4, -2], "further_charges_may_be_stable": true, "transition_levels": [{"charges": "+4/-2", "above_valence_band_eV": 2.97, "below_conduction_band_eV": 1.83}]}, "ground_state": {"method": "r²SCAN", "program": "our DFT code", "energy_above_hull_meV_per_atom": 0, "magnetic_order": "none"}, "notes_on_the_results": {"notes": ["Charges from +4 to −2 were calculated, in a supercell of 90 atoms whose images lie 9.5 Å apart. There, at one mean-value k-point, away from Γ, VASP relaxed 25 defect structures with PBEsol, and then, with r²SCAN, the best at each charge that the defect held. A relaxation stops, often at its first step in the second functional, once it is predicted to gain under 4 meV more in the first or 8 meV in the second, and that gain is counted. One that runs out of steps may have up to 50 meV left. The size correction (after Kumagai and Oba) uses a static permittivity of 23 to 59 by axis. Of three sites it is on the one that is lowest at a charge of −2, by 0.21 and 0.53 eV in PBEsol. Its other charges were started only there, and on another site its levels may differ.", "VASP then ran DD-RSH-CAM on eight of the defect's structures and on the perfect cell, with the atoms held. Those are the states that were stable in r²SCAN or might become so, and the hybrid hasn't tested any other charge. The valence-band top is the perfect cell's highest level, moved by r²SCAN's step from its k-point to the true top, and the gap of 4.8 eV is DD-RSH-CAM's by our DFT code. These values leave out spin–orbit coupling, which narrows the ground state's gap by 0.65 eV. DD-RSH-CAM's share of exact exchange falls from 100% at short range to 21% at long range, which is the inverse of the crystal's electronic permittivity, and is half way between at 0.4 Å.", "As the Fermi level rises through the gap, the defect's charge goes from +4 to −2. (+4/−2) lies 2.97 eV above the valence-band top and 1.83 eV below the conduction-band bottom. It takes more than one electron at once (negative U), and there the charge +3 lies 0.35 eV higher, +2 lies 0.95 eV higher, +1 lies 0.82 eV higher, 0 lies 0.81 eV higher and −1 lies 0.47 eV higher.", "Counting from the valence-band top, the study from r²SCAN's energies, in HSE06's gap of 4.0 eV, has (+4/−2) at 2.22 eV. That puts (+4/−2) 1.81 eV below HSE06's conduction-band bottom.", "At a charge of −2, it has 1 S at 1.64 Å and 2 Bi at 2.27 to 2.30 Å, where O had 1 S at 1.48 Å, and lies 0.3 Å off the site. At a charge of +4, it has 2 O at 1.26 Å, where O had 1 S at 1.48 Å (of which 1 S is now 1.85 Å away), and lies 0.7 Å off the site, and 2 O atoms have moved 1.1 to 1.5 Å towards the defect's site.", "At a charge of +4, DD-RSH-CAM leaves a force of 1.7 eV/Å, net of any in the perfect cell, on an atom, so that state might gain up to some tenths of an eV by relaxing.", "No charge more positive than +4 was calculated, though it may reach one, so a level may be missing. Only the nearest neighbours are listed, so longer bonds may be left out.", "The remaining notes are on the crystal's structure and ground state.", "Without spin–orbit coupling, a wide gap in r²SCAN of an oxide of Bi is typically within about 10% of the measured edge of absorption."]}, "run_times": {"this_property": ["Our DFT code, r²SCAN DFPT permittivity and Born charges with their ground state (18 atoms, 36 k-points, further k-points of its own for the field's response): 16 s on 16 vCPUs (AMD EPYC).", "Our DFT code, RPA@r²SCAN dielectric matrix at one q-point with its ground state (18 atoms, 3 k-points, 985 empty bands, 150 eV screening cutoff): 20 s on 16 vCPUs (AMD EPYC).", "Our DFT code, DD-RSH-CAM single point (18 atoms, 25 k-points): 46 s on 16 vCPUs (AMD EPYC).", "Our DFT code, DD-RSH-CAM's screened stand-in single point with band energies (18 atoms, 25 k-points, bands at 5 k-points): 92 s on 16 vCPUs (AMD EPYC).", "Our DFT code, r²SCAN single point (18 atoms, 36 k-points): 14 s on 4 vCPUs (Intel Xeon Platinum 8259CL).", "Our DFT code, HSE06 single point with band energies (18 atoms, 25 k-points, bands at 5 k-points): 57 s on 16 vCPUs (AMD EPYC).", "Our DFT code, r²SCAN single point with band energies (18 atoms, 80 k-points, bands at 4 k-points): 14 s on 4 vCPUs (AMD EPYC).", "Our DFT code, r²SCAN DFPT Γ-point phonons, permittivity and Born charges with their ground state (18 atoms, 36 k-points, further k-points of its own for the field's response): 30 s on 16 vCPUs (AMD EPYC).", "Our DFT code, r²SCAN DFPT Γ-point phonons with their ground state (18 atoms, 144 k-points): 60 s on 16 vCPUs (AMD EPYC).", "pydefect, finite-size charge corrections, 40 runs: 2 to 11 s each on 4 vCPUs, summing to 2.1 min.", "Its runs, timed or not, include those on the perfect crystal, and the semilocal search for the defect's structures."]}}